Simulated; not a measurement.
{"formula": "Mg2Pt5B", "space_group": "I4mm", "property": "phonon-limited electrical resistivity", "method": {"name": "Harmonic phonons and their coupling to the electrons by linear response in r²SCAN, without spin–orbit coupling, and then the Boltzmann equation, whose result our own script scales to the converged plasma energy", "program": "dft", "known_error": "In our tests it gave 0.35 to 1.6 times the measured resistivities of 37 compounds, and typically 0.85 times."}, "notes": ["The mesh of phonons stands for a supercell 11 Å wide. The electrons' smearing of 0.4 eV, with which the phonons were calculated, can hide a weak charge-density wave. For the sums over the Fermi surface, the phonons and their coupling were interpolated onto a much denser mesh.", "The resistivity that is given without an axis is the inverse of the conductivity's mean over directions, the mean free path is a mean too, and the plasma energy a root mean square.", "Spin–orbit coupling is left out, which may matter with Pt.", "In our tests on 20 superconductors, λ in r²SCAN was typically 1.5 times the value inferred from experiment."], "structure": {"cell": {"a": 5.604, "c": 8.042}, "sites": [["Mg", "4b", 0, 0.5, 0], ["Pt", "2a", 0, 0, 0.0081], ["Pt", "8c", 0.242, 0.242, 0.2506], ["B", "2a", 0, 0, 0.7439]], "relaxed_in": "r²SCAN", "starting_structure": "a calculated one from the Alexandria database"}, "values": {"resistivity_300K_microohm_cm": 14, "resistivity_by_axis_300K_microohm_cm": {"a": 14, "c": 17}, "resistivity_rise_300K_percent_per_K": 0.36, "resistivity_77K_microohm_cm": 2.8, "resistivity_of_8nm_wire_along_best_of_three_axes_300K_microohm_cm": 25, "current_weighted_mean_free_path_300K_nm": 12, "drude_lifetime_300K_fs": 19, "electronic_thermal_conductivity_by_wiedemann_franz_300K_W_per_m_K": 51, "plasma_energy_eV": 4.3, "plasma_energy_by_axis_eV": {"a": 4.5, "c": 3.9}, "root_mean_square_fermi_speed_1e6_m_per_s": 0.55, "states_of_both_spins_at_fermi_level_per_eV_per_atom": 0.36, "electron_phonon_coupling_lambda": 0.21, "transport_electron_phonon_coupling": 0.23, "phonon_energy_below_which_half_of_the_transport_coupling_lies_meV": 10, "phonon_energy_below_which_half_of_the_resistivity_at_77K_lies_meV": 9.2}, "ground_state": {"method": "r²SCAN", "program": "dft", "energy_above_hull_meV_per_atom": 34, "magnetic_order": "none"}, "notes_on_the_results": {"notes": ["In μΩ cm, the resistivity is 1207 times the transport coupling, λ_tr, over the square of the plasma energy in eV, times 0.96 for how fully 300 K excites the phonons, and times 0.98 for the rest: the current favours the states that scatter least, and the bands change within kT of the Fermi level. The rise with temperature and the value at 77 K are by Ziman's formula, which at 77 K lay 10 to 80% above the full Boltzmann equation in our tests.", "The wire is a square one along a, the best of three directions at right angles, whose walls scatter every electron diffusely. Wires in other directions may differ: in our two tests on cubic metals, they gave up to 7% more in NiAl, and about twice as much in ReO₃.", "The mean free path isn't scaled to the converged plasma energy, and its convergence with the mesh for the Fermi surface wasn't checked. With an eighth of the points on the mesh for the Fermi surface, the resistivity comes out 3% lower, and changes by up to 3% along single directions, and the wire's differs by 2%. The full mesh's density of states is within 3% of the converged one. The phonons' own mesh wasn't refined."]}, "run_times": {"this_property": ["r²SCAN single point, 2 runs (8 atoms): 7 s (75 k-points) and 24 s (9×9×9 k-mesh) on 4 vCPUs (Intel Xeon).", "r²SCAN relaxation (8 atoms, 7×7×7 k-mesh, 7 steps): 29 s on 4 vCPUs (Intel Xeon).", "r²SCAN DFPT electron–phonon coupling with its ground state, Boltzmann resistivity and Eliashberg equations (8 atoms, 6×6×6 k-mesh, 2×2×2 q-mesh, 16×16×16 fine k- and q-mesh): 8.1 min on 60 vCPUs (Intel Xeon).", "Together these used 8.2 vCPU-hours."]}}